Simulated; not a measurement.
{"reaction": "CoCp(vtms)(CO) → CoCp(CO) + SiMe3(vinyl)", "what": "Loss of vtms from carbonyl(cyclopentadienyl)(vinyltrimethylsilane)cobalt as a neutral molecule, in the gas", "ligands": {"Cp": "cyclopentadienyl", "vtms": "vinyltrimethylsilane", "CO": "carbonyl"}, "about": "Each species is calculated as one uncharged molecule in vacuum, in its lowest form found, whatever its form in a real solid, liquid or vapour. Molecules are chosen to fill series, and some have never been made.", "series": ["Loss of vtms from MCp(vtms)(CO) as a neutral molecule, in the gas", "Loss of L from CoCp(CO)L as a neutral molecule, in the gas"], "method": {"program": "The DFT code, in Gaussian basis sets, with all electrons and scalar relativity (X2C).", "structures": "Shapes, conformers and spins were searched with the learned potential OrbMol-v2. The lowest few of each spin were then relaxed in PBE0-D3(BJ), which also gave the harmonic vibrations. That used x2c-TZVPPall on C and H, and the energies' basis on other atoms.", "energies": "Single points on those structures, each with a search for lower electronic states, in x2c-TZVPPall (quadruple zeta from K on) with added diffuse functions, and with no counterpoise correction. Open shells are unrestricted, and so is a singlet where that lowers it. Each species has the spin that is lowest in ωB97M-V, which is the main method. ωB97M(2) is a double hybrid. Its second-order term can fail badly for a partly filled d shell, above all in the first row.", "CCSD(T)": "On restricted Hartree–Fock orbitals, in x2c-TZVPPall, plus MP2's change on going to x2c-QZVPPall with added diffuse functions. Hf to Hg instead have cc-pwCVTZ-PP and cc-pwCVQZ-PP, with core potentials. The valence is correlated, with any shells just under it, and the rest is frozen. It isn't extrapolated to a complete basis.", "thermal_terms": "An ideal gas at 1 bar, of rigid rotors with PBE0-D3(BJ)'s unscaled harmonic vibrations. The entropy of modes under about 100 cm⁻¹ is damped by Grimme's formula. Only one conformer counts, so entropies and free energies of floppy molecules are rough. All the methods share these terms, and the spin–orbit shift.", "charges_and_bond_orders": "Intrinsic charges and spin populations come from the DFT code's own form of intrinsic atomic orbitals, and bond orders are Wiberg–Mayer indices in similar orbitals.", "spin_orbit_coupling": "Only degenerate radicals' first-order lowering is counted, from their PBE0 orbitals, or for a free atom from the DFT code's built-in PBE atom."}, "check_against_measurements": "On 25 measured binding enthalpies of neutral ligands (mostly CO on transition metals, and amines and ethers on group 13), ωB97M-V is off by a mean of 13 kJ/mol (12%), and misses the marks that were set beforehand. Its changes between like molecules are 52% off, and 23 of the 27 clear ones have the right sign. The other methods' mean errors are PBE0-D3(BJ) 14% (a miss), r²SCAN-D4 17% (a miss), ωB97M(2) 27% (a miss), CCSD(T) 9.9% on 18. CCSD(T)'s leaves out 2 cases with a free Cu atom or opposed spins, withheld by a rule made after this check showed that such values can be far off.", "check_of_the_search": "Of 139 random reactions that were searched again, with 2.5 times the effort and other random starts, 0 of 263 species and 2 of 32 saddles came out over 4 kJ/mol lower. The largest fall in a barrier was 41 kJ/mol (13%). The reaction enthalpies moved by a mean of 0.1 kJ/mol (0.04%). That leaves out 1 whose repeat hadn't ended.", "doubts": ["Some of these results are doubtful; see the notes after them."], "products_less_reactants": {"enthalpy_at_298_K_kJ_per_mol": {"ωB97M-V": 88.4, "PBE0-D3(BJ)": 94.0, "r²SCAN-D4": 142.6, "ωB97M(2)": 265.3, "CCSD(T)": 158.5}, "agreement": "The 5 values agree on its sign. They span 177 kJ/mol, or 200% of ωB97M-V's.", "its_parts_kJ_per_mol": {"ωB97M-V electronic energy": 97.2, "spin–orbit shift": 0.0, "PBE0-D3(BJ) zero-point energy": -11.3, "heating to 298 K": 2.4}, "PBE0-D3(BJ)_entropy_at_298_K_J_per_mol_K": 212, "ωB97M-V_Gibbs_energy_at_1_bar_kJ_per_mol": {"298 K": 25, "500 K": -19, "700 K": -63}, "D3(BJ)_dispersion's_part_of_PBE0's_value_kJ_per_mol": 26.9}, "the_broken_bond_in_PBE0-D3(BJ)": {"ligand": "vtms", "binds": "by 2 of its 2 possible donor atoms", "distances_Å": {"Co–C": [1.993, 2.014]}, "sum_of_those_bonds'_orders": 1.0, "ligand's_intrinsic_charge_e": -0.25, "ligand's_Bader_charge_e": -0.19, "electronic_energy_to_part_the_unrelaxed_fragments_kJ_per_mol": 170, "their_relaxation_afterwards_kJ_per_mol": {"the rest": -22, "the ligand": -44}}, "ceilings_on_the_rate": {"method": "A rough ceiling, as no path was searched: the equilibrium constant, times the rate at which the two products would rejoin if every collision of hard spheres 5 Å across did so, and at most kT/h. A barrier to rejoining, a change of spin or the need to line up makes the real rate lower, perhaps by powers of ten. It's the forward rate alone, in the high-pressure limit, so a small molecule at a reactor's pressure can be far slower, and a surface far faster. The rates aren't checked against measurements, and an error of 10 kJ/mol changes one 8-fold at 300 °C. The methods share their entropies, whose error can be tenfold too, and isn't in the spread.", "200 °C": {"log10_of_the_rate_per_s": {"ωB97M-V": 11.2, "PBE0-D3(BJ)": 10.6, "r²SCAN-D4": 5.2, "ωB97M(2)": -8.3, "CCSD(T)": 3.4}, "spread_across_methods_in_powers_of_ten": 19.5, "in_ωB97M-V": {"set_by": "the products' parting", "ΔH_kJ_per_mol": 87, "log10_of_the_prefactor_of_exp(−ΔH/RT)_per_s": 20.8}}, "300 °C": {"log10_of_the_rate_per_s": {"ωB97M-V": 12.9, "PBE0-D3(BJ)": 12.4, "r²SCAN-D4": 8.0, "ωB97M(2)": -3.2, "CCSD(T)": 6.5}, "spread_across_methods_in_powers_of_ten": 16.1, "in_ωB97M-V": {"set_by": "the products' parting", "ΔH_kJ_per_mol": 86, "log10_of_the_prefactor_of_exp(−ΔH/RT)_per_s": 20.7}}, "400 °C": {"log10_of_the_rate_per_s": {"ωB97M-V": 13.1, "PBE0-D3(BJ)": 13.1, "r²SCAN-D4": 9.9, "ωB97M(2)": 0.4, "CCSD(T)": 8.6}, "spread_across_methods_in_powers_of_ten": 12.8, "at the cap that kT/h sets": ["ωB97M-V", "PBE0-D3(BJ)"]}}, "species": [{"species": "CoCp(vtms)(CO)", "name": "carbonyl(cyclopentadienyl)(vinyltrimethylsilane)cobalt", "formula": "C11H17CoOSi", "spin": "singlet", "spins_tried": ["singlet", "triplet"], "starts_relaxed": {"by the learned potential": 66, "by DFT, until clearly higher": 4}, "in_PBE0-D3(BJ)": {"bonds_to_the_centre": [{"ligand": "Cp", "count": 1, "binds": "by 5 of its 5 possible donor atoms", "distances_Å": {"Co–C": [2.056, 2.068, 2.07, 2.09, 2.095]}, "sum_of_those_bonds'_orders": 1.11, "ligand's_intrinsic_charge_e": -0.39}, {"ligand": "vtms", "count": 1, "binds": "by 2 of its 2 possible donor atoms", "distances_Å": {"Co–C": [1.993, 2.014]}, "sum_of_those_bonds'_orders": 1.0, "ligand's_intrinsic_charge_e": -0.25}, {"ligand": "CO", "count": 1, "distances_Å": {"Co–C": 1.719}, "bond_order": 0.97, "relaxed_force_constant_N_per_m": 334, "ligand's_intrinsic_charge_e": -0.13}], "angles_degrees": {"C–Co–Cp": [130], "C–Co–vtms": [96], "Cp–Co–vtms": [134]}, "centre's_charge_e": {"intrinsic": 0.77, "Bader": 0.64}, "dipole_moment_D": 1.76, "highest_filled_level_eV": -5.85, "orbital_gap_eV": 5.13, "zero_point_energy_kJ_per_mol": 655.0, "entropy_at_298_K_J_per_mol_K": 548, "strongest_harmonic_infrared_bands_[cm⁻¹,km/mol]": [[831, 79], [854, 112], [868, 186], [1269, 79], [2087, 753]], "atoms_Å": "Co 0.000 0.000 0.000; C -0.173 1.414 1.537; C -0.465 1.983 0.280; C 0.700 1.869 -0.551; C 1.694 1.210 0.192; C 1.145 0.900 1.469; H -0.847 1.336 2.375; H -1.400 2.436 -0.011; H 0.786 2.217 -1.568; H 2.680 0.945 -0.156; H 1.649 0.356 2.252; C -0.271 -1.779 0.857; C 0.893 -1.804 0.060; Si 1.136 -2.762 -1.524; C -0.442 -3.630 -2.045; C 1.753 -1.648 -2.900; C 2.448 -4.065 -1.184; H -1.170 -2.288 0.528; H -0.200 -1.676 1.935; H 1.827 -1.638 0.597; H -1.246 -2.940 -2.299; H -0.245 -4.246 -2.926; H -0.799 -4.293 -1.253; H 0.998 -0.912 -3.182; H 2.012 -2.229 -3.788; H 2.646 -1.104 -2.583; H 3.391 -3.603 -0.881; H 2.644 -4.669 -2.073; H 2.133 -4.737 -0.383; C -1.169 -0.323 -1.218; O -1.981 -0.479 -2.010"}}, {"species": "CoCp(CO)", "name": "carbonyl(cyclopentadienyl)cobalt", "formula": "C6H5CoO", "spin": "triplet", "⟨S²⟩_in_ωB97M-V": 2.032, "spins_tried": ["singlet", "triplet"], "electronic_energies_of_other_low_spins_over_this_one_kJ_per_mol": {"broken-symmetry singlet (a mixture of spins, with ⟨S²⟩ = 0.99 in ωB97M-V)": {"ωB97M-V": 54.7, "PBE0-D3(BJ)": 51.3, "r²SCAN-D4": 46.6, "ωB97M(2)": 26.5}}, "starts_relaxed": {"by the learned potential": 46, "by DFT, until clearly higher": 2}, "in_PBE0-D3(BJ)": {"bonds_to_the_centre": [{"ligand": "Cp", "count": 1, "binds": "by 5 of its 5 possible donor atoms", "distances_Å": {"Co–C": [2.099, 2.143, 2.143, 2.21, 2.21]}, "sum_of_those_bonds'_orders": 0.86, "ligand's_intrinsic_charge_e": -0.66}, {"ligand": "CO", "count": 1, "distances_Å": {"Co–C": 1.77}, "bond_order": 0.97, "relaxed_force_constant_N_per_m": 302, "ligand's_intrinsic_charge_e": -0.18}], "angles_degrees": {"C–Co–Cp": [139]}, "centre's_charge_e": {"intrinsic": 0.84, "Bader": 0.7}, "centre's_intrinsic_spin_population": 1.93, "dipole_moment_D": 1.11, "highest_filled_level_eV": -6.14, "orbital_gap_eV": 4.41, "zero_point_energy_kJ_per_mol": 241.5, "entropy_at_298_K_J_per_mol_K": 366, "strongest_harmonic_infrared_bands_[cm⁻¹,km/mol]": [[529, 24], [806, 78], [815, 26], [1028, 41], [2118, 1135]], "atoms_Å": "Co 0.000 0.000 0.000; C -2.056 0.420 0.051; C -1.774 -0.519 1.085; C -1.314 -1.710 0.483; C -1.310 -1.521 -0.924; C -1.768 -0.213 -1.192; H -2.470 1.408 0.183; H -1.896 -0.351 2.144; H -1.008 -2.604 1.003; H -1.001 -2.246 -1.661; H -1.885 0.229 -2.170; C 1.683 -0.542 -0.069; O 2.734 -0.984 -0.126"}}, {"species": "SiMe3(vinyl)", "name": "vinyltrimethylsilane", "formula": "C5H12Si", "smiles": "C=C[Si](C)(C)C", "spin": "singlet"}], "notes_on_the_results": {"doubts": ["ωB97M-V's reaction energy is 70 kJ/mol below CCSD(T)'s 167 (both electronic), so the main value is unsure.", "The reaction energy by ωB97M(2) lies 123 kJ/mol outside the range of ωB97M-V, PBE0-D3(BJ) and r²SCAN-D4. Either side may be wrong, as where one determinant describes a species badly.", "CCSD(T) is unsure for CoCp(CO), whose T1 diagnostic is 0.040."]}, "run_times": ["search over shapes, conformers and spins, with the learned potential OrbMol-v2, 3 runs (13 to 31 atoms): 61 to 639 s each on 4 vCPUs (AMD EPYC).", "PBE0-D3(BJ) relaxations and vibrations, in the DFT code (31 atoms): 1,478 s on 16 vCPUs (AMD EPYC).", "single points in four functionals, with PBE0's charges and bond orders, in the DFT code (31 atoms): 746 s on 16 vCPUs (AMD EPYC).", "PBE0-D3(BJ) relaxations and vibrations, in the DFT code, 2 runs (13 to 18 atoms): 46 to 352 s each on 8 vCPUs (AMD EPYC).", "single points in four functionals, with PBE0's charges and bond orders, in the DFT code, 3 runs (13 to 18 atoms): 44 to 320 s each on 8 vCPUs (AMD EPYC).", "CCSD(T) in a triple-zeta basis, and MP2 in a quadruple-zeta one, in the DFT code (31 atoms): 127 s on one H200.", "CCSD(T) in a triple-zeta basis, and MP2 in a quadruple-zeta one, in the DFT code, in which at least one calculation stopped for want of memory (13 atoms): 316 s on 16 vCPUs (AMD EPYC).", "CCSD(T) in a triple-zeta basis, and MP2 in a quadruple-zeta one, in the DFT code (13 atoms): 749 s on 32 vCPUs (AMD EPYC).", "CCSD(T) in a triple-zeta basis, and MP2 in a quadruple-zeta one, in the DFT code (18 atoms): 98 s on 16 vCPUs (AMD EPYC).", "PBE0-D3(BJ) single points of the two unrelaxed fragments, in the DFT code (13 atoms): 22 s on 8 vCPUs (AMD EPYC)."]}